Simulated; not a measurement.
{"formula": "La3RhIn3Pb2", "space_group": "P-62m", "property": "optical response and colour of a metal", "method": {"name": "r²SCAN", "program": "dft", "known_error": "In our tests on 21 metals, its reflectance near 633 nm missed the measured one by 4 percentage points in the median, but by 19 to 28 in copper, TiN and AuAl₂, and in an earlier test by 38 in VN."}, "notes": ["The spectrum is that of independent particles, without local fields or spin–orbit coupling. The free electrons' damping isn't calculated, but taken as 0.1 eV. The transitions between bands are smeared by 0.1 eV, and their lifetimes, which would smooth peaks and dips, are left out.", "A reflectance is a flat surface's at normal incidence, and the colour is that of its mirror reflection in daylight. They and ε are means over polarisations. The film is free-standing and has that mean ε, and the sunlight is AM1.5G. The sphere is far smaller than the wavelength, and a value for a range is a mean over photon energy. The dip is the lowest clear local minimum from 390 to 750 nm, and its place is only rough.", "r²SCAN misplaces the f levels of La, so the transitions from or to them are unreliable.", "The lowest plasmon is taken as the first energy at which ε₁ rises through zero with an ε₂ under 2, or under 5 if that zero is sharp. The strongest peak of energy loss can lie far higher. Over 8 eV ε₁ often grazes zero, so the plasmon can be many eV wide, and another zero could have counted. Its energy hasn't been tested against measurement."], "structure": {"cell": {"a": 7.869, "c": 4.643}, "sites": [["La", "3f", 0.3844, 0, 0], ["Rh", "1a", 0, 0, 0], ["In", "3g", 0.7762, 0, 0.5], ["Pb", "2d", "1/3", "2/3", 0.5]], "relaxed_in": "r²SCAN", "starting_structure": "a calculated one from the Alexandria database"}, "values": {"unscreened_plasma_energy_of_free_electrons_eV": 2.51, "least_unscreened_plasma_energy_over_polarisations_eV": 2.22, "polarisation_of_plasmon_and_onset": "along c", "lowest_plasmon_eV": 11.71, "interband_onset_eV": null, "reflectance_percent": {"450 nm": 53, "550 nm": 48, "633 nm": 51, "650 nm": 52}, "permittivity_at_633_nm": {"ε1": 2.8, "ε2": 20}, "dip_in_reflectance": {"wavelength_nm": 560, "reflectance_percent": 48}, "interband_ε2": {"0.5 eV": 15, "0.75 eV": 21, "1 eV": 26, "1.25 eV": 32, "1.5 eV": 25, "2 eV": 20, "3 eV": 19, "5 eV": 8.4}, "colour_CIELAB": {"L*": 75, "a*": 2, "b*": -3, "C*": 4}, "sunlight_absorbed_by_an_opaque_piece_percent": 47, "daylight_through_a_10_nm_film_percent": 23, "width_of_hyperbolic_range_eV": 0.0, "absorption_of_a_small_sphere_in_water_um2_per_um3": {"400 to 700 nm": 12, "700 to 1350 nm": 4.1}, "mean_interband_ε2_from_800_to_2500_nm": 25}, "ground_state": {"method": "r²SCAN", "program": "dft", "energy_above_hull_meV_per_atom": 0, "magnetic_order": "none"}, "notes_on_the_results": {"notes": ["The free electrons' plasma energy is 2.51 eV (2.2 across c and 3.0 along c). The plasmon is given for light polarised along c, where the crystal conducts best. That polarisation's ε₁ first rises through zero at 0.50 eV, but with an ε₂ of 10 that is too damped to count as a plasmon. The lowest zero that is sharp, or has little loss, is the plasmon at 11.71 eV.", "Up to 8 eV, the mean ε₂ of the transitions between bands has a local peak of 32 at 1.3 eV. For light polarised along c, the ε₂ of the transitions between bands is already over 1 at 0.3 eV, the lowest energy that is looked at, so no onset is given. A clear window, in which it stays under 1 just above the plasmon, is looked for only where the plasmon lies under 5 eV.", "At 633 nm, by axis, ε is 2.0 + 25i across c and 4.4 + 12i along c. Depending on the polarisation, it reflects 56% across c and 40% along c, a contrast of 15 points by the unrounded values.", "The absorption of a small sphere of it in water has no strong, clear peak between 0.5 and 5 eV, but rises to 71 μm² per μm³ by 5 eV. The sphere's plasmon needs ε₁ near −3.5 and a small ε₂.", "From 2.65 eV to 3.12 eV, ε₁ is negative for one polarisation and positive for another, and that is the widest of several such stretches. But to count as hyperbolic it has to be larger in size than ε₂ in both, and no such range is 0.05 eV wide. Within that stretch it comes nearest at 3.03 eV, where ε is −2.6 + 19i across c and 2.5 + 19i along c."]}, "run_times": {"this_property": ["r²SCAN single point with independent-particle optics (9 atoms, 360 k-points, 171 bands, k·p interpolation between the k-points): 4.0 min on 4 vCPUs (Intel Xeon)."]}}